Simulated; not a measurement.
{"formula": "SrLa3Cu2O8", "space_group": "Amm2", "property": "relaxed structure and formation energy", "method": {"name": "r²SCAN", "program": "dft", "known_error": "On oxides and halides in our tests, it missed measured formation enthalpies by 0.07 eV per atom and volumes by 1% on average. Its competing phases and elements may have used any of our builds. Put on one zero, their energies agreed within 0.13 meV per atom in nine of ten, but about one magnetic run in fifty ended in another state."}, "notes": ["A learned potential took the relaxation's first steps, and DFT finished it. No distortion of lower symmetry was looked for, except any that an order of spins or orbitals brings, so the crystal may be unstable against one.", "The hull is built from a list of measured and predicted phases of these elements, in the same method. Most of those were relaxed by a learned potential and then loosely by DFT, which in a few left the potential's cell as it was.", "In our tests the cohesive energies of 22 transition metals missed by 0.4 eV per atom on average, and a compound carries its elements' errors in proportion.", "The states at the Fermi level are averaged over about 0.1 eV.", "A label such as La1 counts that element's sites, in the structure's order.", "The formation energy is relative to fcc Sr (ferromagnetic in r²SCAN, unlike the real metal; the moments lower that metal by about 8 meV per Sr atom), double hcp La, fcc Cu and O₂ molecules.", "Our list of phases has no other structure of this formula, so none was compared.", "Without a U, r²SCAN can turn an insulating oxide or halide with moments into a metal.", "r²SCAN can give a metal moments that are too large, or that the real one lacks, and can choose the wrong order."], "caution": "Some of these results are doubtful; see the notes after them.", "values": {"formation_energy_eV_per_atom": -2.677, "energy_above_hull_meV_per_atom": 9, "cohesive_energy_eV_per_atom": 5.83, "band_gap_eV": 0.0, "states_at_fermi_level_per_eV_per_atom": 0.06, "unenhanced_sommerfeld_coefficient_mJ_per_K2_per_mol_of_atoms": 0.14, "density_g_per_cm3": 6.77, "volume_Å3_per_atom": 13.31, "magnetic_order": "ferrimagnetic", "kind_of_order_is_decided_in_this_method": false, "net_moment_μB_per_formula_unit": 1.0, "dimensions_of_bonding": 3, "is_polar": true, "nearest_neighbours_Å": {"Cu–O": 1.88, "La–O": 2.28, "Sr–O": 2.53}, "neighbours": {"Sr": "9 O at 2.53 to 2.74 Å", "La1": "9 O at 2.45 to 2.75 Å", "La2 and La3": "9 O (1 at 2.28 to 2.29 and 8 at 2.59 to 2.75 Å)", "Cu1": "6 O (4 at 1.92, 1 at 2.11 and 1 at 2.22 Å) [CuO₆ octahedron, uneven bonds]", "Cu2": "6 O (4 at 1.88, 1 at 2.32 and 1 at 2.43 Å) [CuO₆ octahedron, uneven bonds]", "O1": "1 Cu at 2.22 Å, 3 La (1 at 2.45 and 2 at 2.72 Å) and 2 Sr at 2.72 Å", "O2": "1 Cu at 2.11 Å, 1 Sr at 2.53 Å and 4 La (2 at 2.70 and 2 at 2.71 Å)", "O3": "5 La (1 at 2.29 and 4 at 2.75 Å) and 1 Cu at 2.43 Å", "O4": "3 La (1 at 2.28 and 2 at 2.75 Å), 1 Cu at 2.32 Å and 2 Sr at 2.74 Å", "O5": "2 Cu at 1.88 and 1.92 Å (176° apart), 3 La (1 at 2.58, 1 at 2.59 and 1 at 2.62 Å) and 1 Sr at 2.66 Å"}, "shortest_distances_of_other_pairs_Å": {"La–Cu": 3.2, "Sr–Cu": 3.22, "La–La": 3.59, "Sr–La": 3.6, "Cu–Cu": 3.8}, "lowest_mixture_of_other_formulas": [{"formula": "La2CuO4", "space_group": "I4/mmm", "share_of_atoms": 0.5, "formation_energy_eV_per_atom": -2.874, "structure_is_from": "the Materials Project"}, {"formula": "SrLaCuO4", "space_group": "I4mm", "share_of_atoms": 0.5, "formation_energy_eV_per_atom": -2.497, "structure_is_from": "the Materials Project"}], "energy_above_that_mixture_meV_per_atom": 9}, "structure": {"cell": {"a": 5.373, "b": 5.372, "c": 12.912}, "sites": [["Sr", "2a", 0, 0, 0], ["La", "2a", 0, 0, 0.2788], ["La", "2b", 0.5, 0, 0.5034], ["La", "2b", 0.5, 0, 0.7813], ["Cu", "2a", 0, 0, 0.6409], ["Cu", "2b", 0.5, 0, 0.1379], ["O", "2a", 0, 0, 0.4686], ["O", "2a", 0, 0, 0.8039], ["O", "2b", 0.5, 0, 0.3259], ["O", "2b", 0.5, 0, 0.9579], ["O", "8f", 0.2539, 0.2527, 0.6441]], "relaxed_in": "r²SCAN", "before_relaxation": {"source": "a calculated one from the Materials Project", "space_group": "Amm2", "cell": {"a": 5.375, "b": 5.375, "c": 13.114}, "sites": [["Sr", "2a", 0, 0, 0], ["La", "2a", 0, 0, 0.2815], ["La", "2b", 0.5, 0, 0.5019], ["La", "2b", 0.5, 0, 0.7828], ["Cu", "2a", 0, 0, 0.642], ["Cu", "2b", 0.5, 0, 0.1371], ["O", "2a", 0, 0, 0.4587], ["O", "2a", 0, 0, 0.8106], ["O", "2b", 0.5, 0, 0.3248], ["O", "2b", 0.5, 0, 0.9601], ["O", "8f", 0.2551, 0.2475, 0.6446]]}}, "notes_on_the_results": {"notes": ["Through its 9 O, Sr shares faces with 5 La and 4 Cu, edges with 4 La, and corners with 4 Sr, 4 La and 1 Cu. Through its 9 O, La1 shares faces with 1 Sr, 4 La and 4 Cu, edges with 2 Sr and 2 La, and corners with 8 La and 1 Cu. Through its 9 O, La2 shares faces with 4 Sr, 1 La and 4 Cu, edges with 4 La, and corners with 8 La and 1 Cu. Through its 9 O, La3 shares faces with 5 La and 4 Cu, edges with 2 Sr and 2 La, and corners with 4 Sr, 4 La and 1 Cu. Through its 6 O, Cu1 shares faces with 2 Sr and 6 La, and corners with 1 Sr, 1 La and 4 Cu (Cu–O–Cu 176°). Through its 6 O, Cu2 shares faces with 2 Sr and 6 La, and corners with 2 La and 4 Cu (Cu–O–Cu 176°).", "The magnetic order is undecided, since the lowest states are too close to rank with confidence.", "It has no gap, as the valence and conduction bands overlap, by at least 0.25 eV."]}, "run_times": {"relaxation_and_ground_state": ["The learned potential PET-MAD, first guess at the structure, which DFT may not use (14 atoms): 12 s on 4 vCPUs (AMD EPYC).", "r²SCAN single point, 5 runs (14 atoms): from 16 s (144 k-points, light settings) to 33 s (144 k-points, spin-polarised, light settings) on 4 vCPUs (AMD EPYC), summing to 2.1 min.", "r²SCAN single point, 11 runs (spin-polarised): from 13 s (14 atoms, 192 k-points, light settings) to 52 s (28 atoms, 240 k-points) on 16 vCPUs (AMD EPYC), summing to 4.8 min.", "r²SCAN relaxation (14 atoms, 200 k-points, spin-polarised, 13 steps): 64 s on 16 vCPUs (AMD EPYC).", "r²SCAN single point with band energies, 5 runs (14 atoms, 480 k-points, spin-polarised): from 35 s (bands at 15 k-points) to 54 s (bands at 676 k-points) on 16 vCPUs, summing to 3.6 min.", "Together these used 2.7 vCPU-hours."]}}